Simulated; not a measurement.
{"formula": "MnZnAl2", "space_group": "I-4m2", "property": "magnetocrystalline anisotropy and orbital moments", "method": {"name": "r²SCAN with spin–orbit coupling, in the projected form, by second variation, summed by tetrahedra", "program": "dft", "known_error": "On 20 ferromagnetic metals in our tests, given their measured structures and orders, it had the measured easy direction for 16 and the anisotropy constant within a factor of two for 10, but another order can reverse its sign. r²SCAN has no unique form for spins that can tilt. On 60 random magnets with small cells, in the DFT code but with smearing, older PAW data and coarser k-meshes, the spin–orbit part in its multicollinear form, which we trust less, differed from the projected form's by a median of 21%, and had the other sign for 6. In the projected form, second variation came within 10% of self-consistent runs for 56 of the 58 of those that had both."}, "notes": ["The anisotropy is for 0 K, and includes the dipolar energy. We haven't tested the orbital moments against measurements.", "An element's sites are numbered as they come in the structure.", "The remaining notes are on the crystal's structure and ground state.", "r²SCAN can give a metal moments that are too large, or that the real one lacks, and can choose the wrong order."], "structure": {"cell": {"a": 3.744, "c": 7.997}, "sites": [["Mn", "2a", 0, 0, 0], ["Zn", "2c", 0, 0.5, 0.25], ["Al", "2b", 0, 0, 0.5], ["Al", "2d", 0, 0.5, 0.75]], "relaxed_in": "r²SCAN", "starting_structure": "a calculated one from the Alexandria database"}, "values": {"anisotropy_constant_MJ_per_m3": 0.018, "anisotropy_energy_meV_per_magnetic_atom": 0.0062, "easy_axis": "c", "direction_is_clear_of_the_k_point_error": true, "orbital_moments_μB": {"spins along c": {"Mn": 0.017, "Al1": -0.002}, "spins along a": {"Mn": 0.018, "Al1": 0.0}}}, "ground_state": {"method": "r²SCAN", "program": "dft", "energy_above_hull_meV_per_atom": 0, "magnetic_order": "antiferromagnetic"}, "notes_on_the_results": {"notes": ["In the calculated order, spins are parallel out to 3.74 Å, and opposed in all of the Mn–Mn pairs at 4.80 Å and in none at 5.30 Å. The real crystal's pattern can be another.", "Spin–orbit coupling is added to the collinear state by second variation. In r²SCAN the spin moments within atomic spheres are Mn ±3.06, Al1 ±0.10 μB.", "The easy axis is c. Spins at right angles to it, along a, cost 0.0062 meV per magnetic atom more, so K = 0.0178 MJ/m³, to within about 0.0037 from the k-points and how they are summed.", "In meV per magnetic atom, the energy along a less that along c is made of +0.058 from spin–orbit coupling in second variation with smearing, +0.001 from removing the smearing and −0.052 from the dipolar fields between the atoms (without a sample's shape). Half the change in each element's spin–orbit energy is Mn +0.045, Zn +0.011, Al +0.001. That splits what two elements cause together equally between them, and would add up to the first part if second order were exact.", "Orbital moments are means over a site's atoms, projected on orthogonalised (Löwdin) atomic orbitals, in second variation, and positive where parallel to the atom's spin.", "The dipolar part is summed over the spin density of the run without spin–orbit coupling. It leaves out each atom's field on itself, taking an atom to be all the points that lie nearest to it. With touching spheres as the atoms, it would be −0.051 meV per magnetic atom, in place of −0.052.", "In its projected form, r²SCAN sees the spin density only along the direction that is being tested, so a tilt of the spins away from that direction has no exchange field.", "The finest k-mesh has 3,456 points. The directions' energies are summed on it by tetrahedra, which have no smearing but converge more slowly with the k-mesh. The density, the spin and orbital moments and the elements' shares have a Gaussian smearing of 0.1 eV. The PAW data and the cutoff, of 528 eV, are the defaults of the DFT code."]}, "run_times": {"this_property": ["r²SCAN single point (8 atoms, 432 k-points, spin-polarised): 25 s on 4 vCPUs (Intel Xeon).", "NumPy and SciPy, dipolar sum over the spin density: 5 s on 4 vCPUs (Intel Xeon).", "r²SCAN single point with force-theorem magnetic anisotropy, continued from the converged state (8 atoms, 432 k-points, 3,456-point k-mesh for the non-self-consistent bands, spin-polarised): 4.5 min on 4 vCPUs (Intel Xeon).", "Together these used 20 vCPU-minutes."]}}